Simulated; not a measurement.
{"formula": "NdIrSi", "space_group": "P2_13", "property": "surface energy and work function", "of": {"face": "(1 0 0)", "termination": "Si, with Nd at 0.25 Å beneath it as cut"}, "method": {"name": "r²SCAN on a slab", "program": "our DFT code", "known_error": "In our r²SCAN tests, work functions were 0.2 eV too low on average and up to 0.7 (37 faces of 16 crystals), and five elements' mean surface energies within 21% of measurement; compounds' are untested."}, "notes": ["The surface stress is rough: in our test on one face of a metal, it went from 0.8 to 1.9 N/m with the mesh and the thickness.", "The cut breaks 10.0 Nd–Ir (3.09 to 3.37 Å), 10.0 Nd–Nd (3.88 Å), 10.0 Nd–Si (3.23 Å) and 5.0 Ir–Si (2.32 Å) bonds per nm², for the two new faces together.", "The slab is bare and stoichiometric. A learned potential (PET-OMat) chose its cut and starting positions, from which r²SCAN relaxed it. A reconstruction may have been missed, and no other thickness was tried.", "The values leave out spin–orbit coupling.", "The remaining notes are on the crystal's structure and ground state.", "Nd is calculated as trivalent, with its 4f electrons held in the core, so their moment and levels are left out. Its PAW file is pslibrary's, regenerated with an added f projector that was set by agreement with VASP.", "The ground state's values with spin–orbit coupling are our DFT code's without it, plus the changes that VASP finds in r²SCAN, since our DFT code can't add it with our PAW files that hold 4f electrons in the core."], "caution": "The crystal's structure or ground state is in some doubt; see the notes after the results.", "structure": {"cell": {"a": 6.332}, "sites": [["Nd", "4a", 0.1235, 0.1235, 0.1235], ["Ir", "4a", 0.4312, 0.4312, 0.4312], ["Si", "4a", 0.8374, 0.8374, 0.8374]], "relaxed_in": "r²SCAN", "starting_structure": "a calculated one from the Materials Project", "slab": {"atoms": 24, "thickness_A": 12.7, "surface_cell": {"a": 6.33, "b": 6.33, "gamma": 90.0}}}, "values": {"surface_energy_J_per_m2": 1.61, "work_function_eV": 3.58, "tensile_surface_stress_averaged_over_directions_N_per_m": 0.9, "outer_atoms_move_out_from_slab_middle_A": {"Si": -0.2}}, "ground_state": {"method": "r²SCAN", "program": "our DFT code", "energy_above_hull_meV_per_atom": 0, "magnetic_order_without_4f_moments": "none"}, "notes_on_the_results": {"notes": ["Another cut of this face gives 1.79 J/m².", "The remaining notes are on the crystal's structure and ground state.", "Learned potentials relaxed some other structures of this formula and put them higher, and DFT didn't calculate them, so one may still be lower."]}, "run_times": {"this_property": ["The learned potential PET-OMat, first guess at the structure, which DFT may not use (12 atoms): 11 s on 4 vCPUs (AMD EPYC).", "The learned potential PET-OMat, screening and relaxations of candidate slabs, 3 runs (at most 112 atoms): from 51 s (1 face) to 5.2 min (8 faces) on 16 vCPUs (AMD EPYC), summing to 7.7 min.", "Our DFT code, r²SCAN relaxation in a fixed cell, 6 runs (cell with vacuum): from 48 s (24 atoms, 36 k-points, 6 steps) to 3.0 min (36 atoms, 30 k-points, 10 steps) on 16 vCPUs (AMD EPYC), summing to 7.7 min.", "Our DFT code, r²SCAN single point, 9 runs: from 29 s (12 atoms, 945 k-points) to 87 s (36 atoms, 63 k-points, cell with vacuum) on 16 vCPUs, summing to 7.6 min.", "Together these used 6.2 vCPU-hours.", "These runs were for 6 cuts of its faces together."]}}